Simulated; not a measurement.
{"formula": "Tl2Ba2CaCu2O8", "space_group": "I4/mmm", "property": "relaxed structure and ground state", "method": {"name": "r²SCAN+U (U = 3 eV on Cu)", "program": "dft", "spin_orbit_shift_from": {"band gap": "r²SCAN+U+SOC", "formation energy": "r²SCAN+U+SOC"}, "in_general": "The crystal is relaxed with density functional theory in a plane-wave PAW code, using r²SCAN+U, with spin. That is r²SCAN, a meta-GGA functional, with Dudarev's U of 1.4 eV on Ti, 1 eV on V, 1 eV on Cr, 1.7 eV on Mn, 2.5 eV on Fe, 2.3 eV on Co, 2.4 eV on Ni, 2.7 eV on Mo, 3 eV on W and 3 eV on Cu. DFT starts from a learned potential's guess (PET-MAD or PET-OMat) where that lies near the starting structure, and from the starting structure too where the guess goes far. A few collinear magnetic orders are tried wherever a moment survives, and the relaxation keeps the starting symmetry unless such an order, or an order of the orbitals, lowers it. All this is at 0 K, for perfectly ordered crystals, without zero-point energy, spin–orbit coupling or long-range dispersion forces. Each U acts on the metal's d orbitals, made orthogonal to its neighbours' orbitals. Shinagawa et al. fitted the values to oxides' enthalpies and cathodes' voltages (2026, arXiv:2611.35542), and we refitted V's and Fe's to measured enthalpies, since theirs act on other orbitals and are too strong on these. With a U the d electrons can settle in several states. So where a magnetic ion's electrons have a choice of orbitals, or a magnet has little or no gap, the DFT code searches for the lowest state within the cell. Where its orbitals have less symmetry than the crystal, the atoms are free to follow. Bonding puts some charge into orbitals that are formally empty, most often under 0.4 of an electron for each orbital and spin, but up to about 0.75 in those that point at the anions around trivalent or tetravalent Mn or Ni. So a d shell's printed occupations add up to more than its ion's count, by about 0.3 for a divalent ion in an oxide, 1 for a trivalent one, 2 for a tetravalent one, and 2 to 4.5 where it is formally empty. Cu's U is our own, since Shinagawa et al.'s fit couldn't tell it from zero. We chose 3 eV since it fits the measured enthalpies of Cu's mono- and dihalides together, and suits its oxides' gaps. Monovalent Cu's occupations add up to a little under 10, and trivalent Cu's can come close to divalent Cu's.", "caveats": ["The reference energies of O₂, F₂, Cl₂ and each metal with a U, and most values of U, were fitted to measured formation enthalpies, which may have included this crystal's.", "Copper's U was chosen here to suit its halides' measured enthalpies and its oxides' gaps, which may have included this crystal's."]}, "caution": "Some of these results are doubtful; see the notes after them.", "structure": {"cell": {"a": 3.863, "c": 29.902}, "sites": [["Tl", "4e", 0, 0, 0.2878], ["Ba", "4e", 0, 0, 0.1159], ["Ca", "2a", 0, 0, 0], ["Cu", "4e", 0, 0, 0.4496], ["O", "4e", 0, 0, 0.2197], ["O", "4e", 0, 0, 0.3541], ["O", "8g", 0, 0.5, 0.052]], "relaxed_in": "r²SCAN+U (U = 3 eV on Cu)", "starting_structure": "a calculated one from the Materials Project", "before_relaxation": {"space_group": "I4/mmm", "cell": {"a": 3.889, "c": 30.404}, "sites": [["Tl", "4e", 0, 0, 0.2877], ["Ba", "4e", 0, 0, 0.1172], ["Ca", "2a", 0, 0, 0], ["Cu", "4e", 0, 0, 0.4494], ["O", "4e", 0, 0, 0.2193], ["O", "4e", 0, 0, 0.3544], ["O", "8g", 0, 0.5, 0.0521]]}}, "values": {"volume_Å3_per_atom": 14.88, "density_g_per_cm3": 7.28, "formation_energy_eV_per_atom": -1.772, "band_gap_eV": 0.19, "least_direct_gap_eV": 0.58, "formation_energy_with_spin_orbit_eV_per_atom": -1.764, "band_gap_with_spin_orbit_eV": 0.22, "magnetic_order": "antiferromagnetic", "net_spin_moment_μB_per_formula_unit": 0.0, "largest_atomic_spin_moment_μB": 0.55}, "notes_on_the_results": {"notes": ["Relaxed Tl₂Ba₂CaCu₂O₈: space group I4/mmm, 15 atoms in the primitive cell, 14.88 Å³ per atom, 7.28 g/cm³", "Neighbours: Tl has 6 O (1 at 1.98, 1 at 2.03 and 4 at 2.74 Å, the nearest two 180° apart). Ba has 9 O (4 at 2.72, 4 at 2.87 and 1 at 3.10 Å). Ca has 8 O at 2.48 Å [CaO₈ cube]. Cu has 5 O (4 at 1.93 and 1 at 2.85 Å) [CuO₄ square]. O1 has 5 Tl (1 at 2.03 and 4 at 2.74 Å) and 1 Ba at 3.10 Å. O2 has 1 Tl at 1.98 Å, 1 Cu at 2.85 Å and 4 Ba at 2.87 Å. O3 has 2 Cu at 1.93 Å (177° apart), 2 Ca at 2.48 Å and 2 Ba at 2.72 Å. The shortest Cu–Cu distance is 3.02 Å, Ca–Cu 3.12 Å, Ba–Cu 3.36 Å, Ba–Ca 3.47 Å, Tl–Tl 3.54 Å, Ba–Ba 3.86 Å, Ca–Ca 3.86 Å and Tl–Ba 3.97 Å.", "Formation energy: −1.772 eV per atom, from hcp Tl (space group P6_3/mmc), bcc Ba (space group Im-3m), fcc Ca (space group Fm-3m), Cu's fitted energy and O₂'s fitted energy.", "Magnetism: antiferromagnetic, with no net moment. Spins are opposed in all of the Cu–Cu pairs at 3.02 Å and in all at 3.86 Å. The pairs that O bridges at over 140° are Cu–O–Cu at 3.86 Å (177°), all opposed. The moments within atomic spheres, whose radii are about 0.4 of each atom's shortest bond and so grow with it, are Cu ±0.55 μB.", "This is the lowest state found from nine collinear starts. On the structure relaxed from parallel spins, rougher runs with fewer k-points give the states these energies in meV per Cu, by the share of Cu–Cu pairs that are opposed: this order (all at 3.02 Å, all at 3.85 Å and half at 12.26 Å), −132; none at 3.02 Å, all at 3.85 Å and half at 12.26 Å, −130; all at 3.02 Å, half at 3.85 Å and half at 12.26 Å, −28; none at 3.02 Å, half at 3.85 Å and half at 12.26 Å, −28; parallel (0.4 μB on Cu), 0. With each relaxed and with the full k-points, this state lies 147 meV per Cu below parallel spins. The list leaves out further states, from −2.6 up.", "Occupations of the d shells' natural orbitals, out of 1 for each spin, with U = 3 eV on Cu: Cu, majority 1.00 × 3, 0.97 × 2 and minority 1.00 × 3, 0.97, 0.46.", "These electrons may settle in several states, and this is the lowest that a search found in this cell.", "Band gap (r²SCAN+U): 0.19 eV, indirect. The least direct gap is 0.58 eV. That is in the zone of the magnetic cell, which is twice as large as the crystal's primitive cell and folds its bands.", "Band gap in r²SCAN+U, with spin–orbit coupling: 0.22 eV, against 0.19 eV without it.", "Spin moments in μB with the coupling (and without it, on the same k-mesh), given without their signs, and started from the ground state's own along c: Cu 0.55 (0.55). Orbital moments aren't counted.", "In r²SCAN+U the coupling raises the formation energy by 0.008 eV per atom, to −1.764."]}, "run_times": {"this_calculation": ["r²SCAN+U single point, 11 runs: from 12 s (15 atoms, 81 k-points, light settings) to 36 s (15 atoms, 200 k-points, spin-polarised, light settings) on 4 vCPUs (AMD EPYC), summing to 4.5 min.", "r²SCAN+U single point, 10 runs (spin-polarised): from 13 s (30 atoms, 64 k-points, light settings) to 98 s (30 atoms, 100 k-points, light settings) on 16 vCPUs, summing to 5.4 min.", "r²SCAN+U search for the lowest filling of the orbitals, 2 runs (spin-polarised, light settings): 19 s (30 atoms, 9 k-points) and 3.1 min (15 atoms, 25 k-points) on 4 vCPUs (AMD EPYC).", "r²SCAN+U relaxation, 2 runs (spin-polarised, 5 steps): 28 s (15 atoms, 200 k-points) and 1.9 min (30 atoms, 96 k-points) on 16 vCPUs.", "r²SCAN+U single point with band energies, 2 runs (30 atoms, 96 k-points, spin-polarised): 28 s (bands at 22 k-points) and 45 s (bands at 61 k-points) on 16 vCPUs.", "r²SCAN+U+SOC single point with band energies (30 atoms, 30 k-points, bands at 8 k-points): 3.2 min on 16 vCPUs (AMD EPYC).", "Together these used 3.8 vCPU-hours."]}}